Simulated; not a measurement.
{"title": "Selective deposition: binding and first reactions of Hf(MeCp)₂Me₂ [dimethylbis(methylcyclopentadienyl)hafnium] on bare Cu(111)", "notation": "A star marks what is bound to the surface. MeCp is methylcyclopentadienyl and Me is methyl.", "series": [{"series": "Selective deposition: Hf(MeCp)₂Me₂ [dimethylbis(methylcyclopentadienyl)hafnium] on each surface", "what_changes": "the surface"}, {"series": "Selective deposition: each precursor on bare Cu(111)", "what_changes": "the precursor"}], "method": {"slab": "The slab was cut from the bulk crystal, with 4 atomic layers. The lowest 2 are held at the bulk's places. Its pattern was then repeated in a wider cell. For this record DFT relaxed all but the 54 held atoms of the slab's 108 (Cu₁₀₈), in a periodic cell of 13.08 by 13.08 Å at 120° (1.48 nm²) that is 30 Å high.", "dft": "Plane-wave PAW DFT, with a cutoff of 510 eV (around which the plane waves fade out), a 3×3 mesh of k-points shifted from Γ by 0.5 and 0.5 of a step, Gaussian smearing of 0.2 eV and a dipole correction. Each gas is one molecule in a box, at the same cutoff. Structures were converged on r²SCAN+rVV10's own forces, to 0.03 eV/Å unless a doubt says otherwise, by our optimiser, in which a learned potential only chooses the next point. Each energy is then a single point with a search for lower electronic states, magnetic ones included. The values in optB88-vdW, rev-vdW-DF2 and RPBE are such single points on r²SCAN+rVV10's structures, and not those methods' own minima or saddles. RPBE has no dispersion term, so can put a state that dispersion binds, as it does a large adsorbed molecule, far too high.", "search_for_poses": "Poses of the whole molecule were proposed by the learned potential PET-MAD-S 1.6.0 and another learned potential, from 240 starts and by brief heating. DFT relaxed 6 of the lowest. The bound state is the lowest that stayed whole, of those and of the reactions' own starts, and a lower one may exist.", "search_for_reactions": "The sorts of reaction were chosen by rule, from the molecule's groups and the face's sites. Each was searched with the potential PET-MAD (PET-MAD-S 1.6, learned from r²SCAN without spin), with D3(BJ) added, from many docked starts at a few sites of each kind and from the lowest poses, by climbing from half-made bonds and by driving them. DFT followed the likeliest paths of the likeliest sorts, going by their tops and by how firmly their products are held. A product is its own path's, and a lower one may lie at another site. A saddle has a negative curvature in DFT, and was followed down on both sides. No barrier was searched for between the gas, the bound state and a path's own start. A lower path, or another reaction altogether, may exist.", "warnings": "The optimiser's points go through the program's interface for dynamics, which can warn of a trajectory's energy whenever the search jumps to an unrelated structure. A real change of electronic state at a given structure shows against its single point, and is then listed as a doubt.", "states": "All of these are r²SCAN+rVV10's, unless a key names another method. An atom's number is its place in the cell, and a bonded neighbour is any atom within about 1.3 times the sum of the covalent radii, which at a saddle can be a mere contact. Energies count from the surface before the step, with any arriving gas far away. An imaginary wavenumber is from DFT's curvature along a direction that the optimiser's model gave, so its size is a lower limit. Where a molecule has no bound empty level, its LUMO is a state of its box. A d band's centre is taken from 10 eV below the Fermi level to 5 eV above. The dipole is the whole cell's, and is positive where its positive end is on top. Lists of vibrations hold the other atoms still, and so can give a smaller imaginary one. Positions are those of the molecule and the atoms that hold it, with the vacuum along +z."}, "known_errors": ["This method's transition states missed our check against measurements: r²SCAN+rVV10 put 18 of 19, mostly of small molecules on silicon and metals, lower against the gas than experiments do, and was off by 0.38 eV on average (76% of their mean size, or 3.7 decades in a rate at 250 °C), and rev-vdW-DF2 by 0.30 eV (59%). A second check judged r²SCAN+rVV10's mean errors by pass marks that we fixed beforehand. Its measurements are mostly of small molecules, and its desorptions mostly of weakly bound ones, near 200 K. The 55 free-energy barriers to desorption from metals were 22% off, mostly too high, which passes, but is no better than guessing one value for all (rev-vdW-DF2 was 30% off, mostly too low, and misses). Without Au and Ag r²SCAN+rVV10's error is 32%, which would miss. The 31 on bare oxides and graphite were 18% off, which passes (rev-vdW-DF2 was 29% off, and misses). The 20 prefactors of desorption were 1.5 decades off, mostly too high, which only just passes, but is no better than guessing one value for all. The 16 free-energy barriers to a first reaction on metals were 26% off, mostly too low, which misses (rev-vdW-DF2 was 26% off, mostly too low, and misses). The 14 free-energy barriers to a layer's decomposition on metals were 51% off, mostly too high, which misses, and is no better than guessing one value for all (rev-vdW-DF2 was 50% off, and misses). The worst was four times too high, in a perfect layer that left its fragments no free site, and 3 more layers gave no value. The 10 chances that a precursor reacts at a collision were 4.2 decades off, too high in 8, which misses, and is no better than guessing one value for all (rev-vdW-DF2 was 4.0 decades off, too high in 8, and misses). About half of those references are our estimates from the dose that saturates a face, whereas the calculation is for its best site. The 12 chances that H₂ or CH₄ reacts at a collision with a metal were 1.6 decades off, too high in 12, which passes (rev-vdW-DF2 was 1.0 decades off, too high in 10, and passes). The 43 full layers' densities were 27% off, which misses. On metals the outcome was right for 42 of 43 molecules that react on heating, and 18 of 27 that leave whole, which misses. Another 5 of its slowest cases hadn't ended. No rate was checked for a precursor of Mo, Ru or Hf, on a native oxide, or for any precursor on a layer.", "In r²SCAN+rVV10, 39 bound states moved by 0.02 eV on average (1% of the binding), and by 0.2 eV at most. The tops of 34 fastest reactions moved by 0.11 eV (11% of the barrier): four were lower by 0.1 to 0.5 eV, and three were higher, the worst by 0.8 and 1.2 eV. Once a slower reaction's top fell by 0.5 eV, which made it the fastest. Both searches share their potentials and their rules for sites, so they can miss the same path.", "Outside the rates, energies are electronic ones, extrapolated to no smearing, with no zero-point, thermal or entropy terms and no spin–orbit coupling. They hold for this slab and coverage, and the slab's size wasn't varied for this case.", "The face is one ideal slab, without steps, defects or impurities other than any that its description names, and it carries one such molecule in each cell.", "These are calculated steps on ideal slabs, and no forecast of whether or where a film grows, even where the methods agree. A rule that we built on such steps called 22 of 50 published cases of selective deposition rightly (44%), where always saying “no selectivity” gets 25."], "binding": {"value": {"quantity": "adsorption energy, which is negative where it binds. With its sign turned it's the barrier to desorption, if none lies in the way of adsorption", "eV": {"r²SCAN+rVV10": -1.14, "optB88-vdW": -1.02, "rev-vdW-DF2": -0.84, "RPBE": 0.63}, "agreement": "The slab's 3 methods with dispersion agree on the sign, and span 0.30 eV, or 26% of r²SCAN+rVV10's value. RPBE, without dispersion, has the opposite sign to r²SCAN+rVV10."}, "relaxed_poses_above_the_lowest_in_r²SCAN+rVV10_eV": "0.00, 0.02, 0.05, 0.07, 0.09, 0.73. These are the relaxations' own energies, before any search for a lower magnetic state.", "held_by": "no bond or hydrogen bond, going by distances", "shortest_distances_Å": {"its H to the face's Cu": 2.05}, "states": {"the surface alone": {"bonded_neighbours_Å": {"Cu107": "9 Cu at 2.50 to 2.52"}, "bader_charges_e": {"Cu107": -0.03}, "work_function_eV": 4.94, "d_band_centres_from_the_fermi_level_eV": {"Cu107": -2.64}, "dipole_e_Å": 0.01}, "the free molecule": {"bonded_neighbours_Å": {"Hf109": "12 C at 2.24 to 2.56", "C140": "H142 1.09, H141 1.10, H143 1.10, Hf109 2.24", "H143": "C140 1.10"}, "bader_charges_e": {"Hf109": 2.17, "C140": -0.46, "H143": -0.03}, "homo_lumo_gap_eV": {"r²SCAN+rVV10": 4.4}}, "the bound molecule": {"bonded_neighbours_Å": {"Cu107": "9 Cu at 2.53 to 2.55", "Hf109": "12 C at 2.25 to 2.57", "C140": "H141 1.09, H142 1.10, H143 1.11, Hf109 2.26", "H143": "C140 1.11"}, "bader_charges_e": {"Cu107": 0.07, "Hf109": 2.16, "C140": -0.48, "H143": -0.04, "sum over the atoms from the gas": 0.04}, "work_function_eV": 3.84, "dipole_e_Å": 0.91}}, "vibrations": {"method": "r²SCAN+rVV10, harmonic, with imaginary wavenumbers written as negative", "moving_atoms": "C14H20Hf", "zero_point_energy_less_the_reactants_eV": -0.05, "wavenumbers_per_cm": [3238, 3233, 3223, 3219, 3213, 3210, 3206, 3142, 3092, 3091, 3090, 3065, 3059, 3054, 3000, 3000, 2993, 2992, 2860, 2810, 1523, 1518, 1487, 1486, 1466, 1460, 1434, 1434, 1418, 1414, 1410, 1404, 1399, 1397, 1389, 1379, 1375, 1372, 1267, 1260, 1258, 1253, 1100, 1090, 1082, 1068, 1067, 1052, 1047, 1038, 1036, 1019, 986, 986, 950, 949, 913, 901, 873, 872, 868, 860, 823, 818, 809, 800, 719, 660, 644, 643, 633, 627, 624, 618, 565, 490, 471, 437, 358, 350, 334, 328, 301, 294, 289, 265, 237, 230, 211, 177, 170, 161, 151, 144, 132, 119, 89, 50, 43, 41, 32, 21, 15, 12, 11]}, "positions_Å": "Cu107 -1.47 17.62 12.19; Hf109 -0.30 16.94 16.52; C110 1.46 18.36 17.64; C111 0.77 19.26 16.79; C112 1.36 20.03 15.66; C113 -0.57 19.33 17.25; C114 -0.70 18.50 18.39; C115 0.56 17.89 18.63; H116 2.50 18.08 17.53; H117 1.57 21.06 15.96; H118 0.69 20.09 14.80; H119 2.30 19.60 15.32; H120 -1.35 19.93 16.81; H121 -1.59 18.36 18.97; H122 0.80 17.22 19.43; C123 -1.84 15.49 17.83; C124 -2.26 15.31 16.49; C125 -3.61 15.62 15.92; C126 -1.20 14.67 15.80; C127 -0.14 14.44 16.71; C128 -0.54 14.95 17.97; H129 -2.43 15.94 18.61; H130 -4.28 14.77 16.06; H131 -3.56 15.81 14.85; H132 -4.07 16.48 16.41; H133 -1.20 14.41 14.75; H134 0.80 13.98 16.47; H135 0.04 14.91 18.88; C136 1.42 16.52 15.14; H137 1.00 15.86 14.36; H138 2.32 16.02 15.51; H139 1.73 17.46 14.67; C140 -1.52 17.80 14.83; H141 -2.55 18.12 14.98; H142 -0.94 18.64 14.42; H143 -1.51 16.94 14.12"}, "reactions": [{"sort": "scission of one of its C–H bonds", "equation": "Hf(MeCp)₂Me₂ → C₁₄H₁₉Hf* + H*, by C–H scission", "reacting_bonds": {"where_the_path's_search_began": "at a C bonded to two C, one H and one Hf, over one Cu atom", "bonds_to_break": ["C114–H121"], "pairs_that_the_search_drew_together": ["H121–Cu82", "C114–Cu82"]}, "outcome": "One saddle was found on the path. DFT relaxed another start to a lower form of the product than the path's end, and that gives the reaction energy. No way to it was joined.", "values": [{"quantity": "barrier, from the bound molecule to the highest saddle", "eV": {"r²SCAN+rVV10": 1.26, "optB88-vdW": 1.51, "rev-vdW-DF2": 1.38, "RPBE": 1.82}, "agreement": "The slab's 3 methods with dispersion span 0.25 eV, or 20% of r²SCAN+rVV10's value."}, {"quantity": "energy of the highest saddle, from the reactants apart", "eV": {"r²SCAN+rVV10": 0.11, "optB88-vdW": 0.49, "rev-vdW-DF2": 0.54, "RPBE": 2.45}, "agreement": "The slab's 3 methods with dispersion agree on the sign, and span 0.43 eV, or 391% of r²SCAN+rVV10's value. RPBE, without dispersion, has the same sign as r²SCAN+rVV10."}, {"quantity": "reaction energy with all the products on the surface, from the reactants apart", "eV": {"r²SCAN+rVV10": -0.95, "optB88-vdW": -0.43, "rev-vdW-DF2": -0.36, "RPBE": 1.65}, "agreement": "The slab's 3 methods with dispersion agree on the sign, and span 0.59 eV, or 62% of r²SCAN+rVV10's value. RPBE, without dispersion, has the opposite sign to r²SCAN+rVV10."}], "states": [{"state": "the path's start", "is": "a minimum", "energy_eV": -1.06, "lengths_Å": {"C114–H121": 1.09, "H121–Cu82": 2.28, "C114–Cu82": 2.79}, "bonded_neighbours_Å": {"Cu82": "9 Cu at 2.48 to 2.55", "C114": "H121 1.09, C113 1.42, C115 1.43, Hf109 2.46", "H121": "C114 1.09"}, "bader_charges_e": {"Cu82": 0.0, "C114": -0.23, "H121": 0.05, "sum over the atoms from the gas": 0.04}, "work_function_eV": 4.32, "dipole_e_Å": 0.52}, {"state": "the saddle", "is": "a saddle", "energy_eV": 0.11, "lengths_Å": {"C114–H121": 1.65, "H121–Cu82": 1.56, "C114–Cu82": 2.01}, "imaginary_wavenumber_per_cm": 1175, "bonded_neighbours_Å": {"Cu82": "H121 1.56, C114 2.01, 9 Cu at 2.51 to 2.58", "C114": "C115 1.44, C113 1.45, Cu82 2.01, Cu99 2.35, Hf109 2.52", "H121": "Cu82 1.56"}, "bader_charges_e": {"Cu82": 0.14, "C114": -0.41, "H121": -0.04, "sum over the atoms from the gas": -0.29}, "work_function_eV": 4.14, "dipole_e_Å": 0.66, "other_bonds_since_the_reactants": "Cu99–C114 formed"}, {"state": "the path's end", "is": "a minimum", "energy_eV": -0.83, "lengths_Å": {"C114–H121": 2.77, "H121–Cu82": 1.77, "C114–Cu82": 2.01}, "bonded_neighbours_Å": {"Cu82": "H121 1.77, C114 2.01, 9 Cu at 2.55 to 2.66", "C114": "C115 1.45, C113 1.45, Cu82 2.01, Cu100 2.17, Hf109 2.47", "H121": "Cu83 1.67, Cu94 1.70, Cu82 1.77"}, "bader_charges_e": {"Cu82": 0.25, "C114": -0.48, "H121": -0.29, "sum over the atoms from the gas": -0.69}, "work_function_eV": 4.21, "dipole_e_Å": 0.6, "other_bonds_since_the_reactants": "Cu83–H121, Cu94–H121, Cu100–C113 and Cu100–C114 formed"}, {"state": "the products together on the surface", "bonded_neighbours_Å": {"Cu82": "C114 1.98, 9 Cu at 2.52 to 2.59", "C114": "C115 1.45, C113 1.46, Cu82 1.98, Cu100 2.27, Cu99 2.31, Hf109 2.45", "H121": "Cu93 1.71, Cu89 1.73, Cu94 1.73"}, "bader_charges_e": {"Cu82": 0.16, "C114": -0.49, "H121": -0.32}, "work_function_eV": 4.22, "dipole_e_Å": 0.6}], "vibrations_at_its_top": {"method": "r²SCAN+rVV10, harmonic, with imaginary wavenumbers written as negative", "moving_atoms": "C14H20Hf", "zero_point_energy_less_the_reactants_eV": -0.23, "wavenumbers_per_cm": [3233, 3213, 3207, 3203, 3167, 3162, 3159, 3122, 3102, 3084, 3073, 3065, 3056, 3053, 3021, 3010, 2990, 2986, 2943, 1598, 1520, 1504, 1486, 1484, 1472, 1464, 1434, 1432, 1427, 1419, 1418, 1404, 1398, 1397, 1395, 1376, 1341, 1290, 1261, 1257, 1225, 1169, 1163, 1143, 1091, 1070, 1064, 1052, 1039, 1037, 1029, 994, 986, 963, 952, 909, 872, 867, 862, 853, 826, 818, 815, 780, 646, 646, 632, 626, 620, 613, 597, 586, 518, 488, 478, 449, 439, 363, 356, 339, 329, 303, 296, 274, 266, 250, 227, 211, 200, 186, 178, 160, 154, 143, 132, 131, 99, 92, 55, 46, 36, 25, 18, 16, -1179]}, "positions_Å": {"the saddle": "Cu82 -1.46 5.03 12.16; Cu99 -3.67 6.32 12.19; Hf109 -1.72 5.03 16.24; C110 -3.39 6.85 15.54; C111 -2.15 7.51 15.51; C112 -1.78 8.76 16.24; C113 -1.35 6.87 14.54; C114 -2.13 5.83 13.88; C115 -3.40 5.84 14.55; H116 -4.22 7.10 16.19; H117 -2.12 9.62 15.66; H118 -0.70 8.85 16.36; H119 -2.24 8.80 17.22; H120 -0.30 7.08 14.36; H121 -1.93 4.25 13.43; H122 -4.19 5.11 14.40; C123 -3.15 3.01 16.04; C124 -1.91 2.50 16.51; C125 -1.06 1.49 15.82; C126 -1.71 3.04 17.80; C127 -2.82 3.85 18.14; C128 -3.71 3.83 17.05; H129 -3.60 2.77 15.08; H130 -1.38 0.48 16.08; H131 -0.01 1.59 16.09; H132 -1.13 1.57 14.73; H133 -0.83 2.88 18.41; H134 -2.94 4.40 19.06; H135 -4.66 4.35 16.99; C136 -0.92 6.20 17.96; H137 -0.42 5.53 18.67; H138 -1.67 6.76 18.53; H139 -0.18 6.92 17.60; C140 0.29 4.36 15.49; H141 0.85 3.84 16.27; H142 0.22 3.67 14.64; H143 0.89 5.22 15.16", "the products together on the surface": "Cu82 -1.47 5.01 12.25; Cu89 -5.83 5.02 12.16; Cu93 -5.83 2.50 12.18; Cu94 -3.66 3.72 12.14; Cu99 -3.64 6.34 12.18; Cu100 -1.45 7.60 12.19; Hf109 -1.45 5.22 16.02; C110 -3.22 7.08 15.56; C111 -1.99 7.77 15.49; C112 -1.59 8.97 16.27; C113 -1.25 7.17 14.45; C114 -2.01 6.10 13.80; C115 -3.26 6.10 14.54; H116 -4.01 7.28 16.27; H117 -2.01 8.96 17.28; H118 -1.97 9.86 15.76; H119 -0.51 9.06 16.33; H120 -0.19 7.38 14.28; H121 -5.11 3.76 13.09; H122 -4.06 5.38 14.42; C123 -2.87 3.18 15.93; C124 -1.61 2.68 16.37; C125 -0.78 1.66 15.68; C126 -1.36 3.26 17.63; C127 -2.46 4.07 18.00; C128 -3.40 4.01 16.95; H129 -3.35 2.92 14.99; H130 -1.10 0.65 15.97; H131 0.28 1.76 15.92; H132 -0.88 1.72 14.59; H133 -0.46 3.11 18.21; H134 -2.55 4.64 18.91; H135 -4.35 4.52 16.92; C136 -0.49 6.35 17.69; H137 0.07 5.66 18.33; H138 -1.16 6.91 18.34; H139 0.23 7.06 17.27; C140 0.50 4.54 15.15; H141 1.17 4.07 15.88; H142 0.34 3.78 14.36; H143 1.05 5.38 14.69"}}, {"sort": "scission of its Hf–Me bond", "equation": "Hf(MeCp)₂Me₂ → Hf(MeCp)₂Me* + Me*", "reacting_bonds": {"where_the_path's_search_began": "over one Cu atom", "bonds_to_break": ["Hf109–C140"], "pairs_that_the_search_drew_together": ["Hf109–Cu107", "C140–Cu107"]}, "outcome": "One saddle was found on the path.", "values": [{"quantity": "barrier, from the bound molecule to the highest saddle", "eV": {"r²SCAN+rVV10": 0.67, "optB88-vdW": 0.92, "rev-vdW-DF2": 0.82, "RPBE": 1.54}, "agreement": "The slab's 3 methods with dispersion span 0.25 eV, or 37% of r²SCAN+rVV10's value."}, {"quantity": "energy of the highest saddle, from the reactants apart", "eV": {"r²SCAN+rVV10": -0.47, "optB88-vdW": -0.1, "rev-vdW-DF2": -0.02, "RPBE": 2.17}, "agreement": "The slab's 3 methods with dispersion agree on the sign, and span 0.45 eV, or 96% of r²SCAN+rVV10's value. RPBE, without dispersion, has the opposite sign to r²SCAN+rVV10."}, {"quantity": "reaction energy with all the products on the surface, from the reactants apart", "eV": {"r²SCAN+rVV10": -1.13, "optB88-vdW": -0.72, "rev-vdW-DF2": -0.62, "RPBE": 1.49}, "agreement": "The slab's 3 methods with dispersion agree on the sign, and span 0.51 eV, or 45% of r²SCAN+rVV10's value. RPBE, without dispersion, has the opposite sign to r²SCAN+rVV10."}], "states": [{"state": "the saddle", "is": "a saddle", "energy_eV": -0.47, "lengths_Å": {"Hf109–C140": 2.84, "Hf109–Cu107": 3.01, "C140–Cu107": 2.05}, "imaginary_wavenumber_per_cm": 33, "bonded_neighbours_Å": {"Cu107": "C140 2.05, 9 Cu at 2.49 to 2.75, Hf109 3.01", "Hf109": "H142 2.22, 12 C at 2.28 to 2.84, Cu107 3.01, Cu88 3.25", "C140": "H141 1.11, H142 1.11, H143 1.11, Cu107 2.05, Hf109 2.84"}, "bader_charges_e": {"Cu107": 0.0, "Hf109": 2.08, "C140": -0.39, "sum over the atoms from the gas": 0.1}, "work_function_eV": 3.52, "dipole_e_Å": 1.18, "other_bonds_since_the_reactants": "Cu88–Hf109 and Hf109–H142 formed"}, {"state": "the path's end", "is": "a minimum", "energy_eV": -1.13, "lengths_Å": {"Hf109–C140": 6.4, "Hf109–Cu107": 5.62, "C140–Cu107": 2.22}, "bonded_neighbours_Å": {"Cu107": "C140 2.22, 9 Cu at 2.49 to 2.56", "Hf109": "11 C at 2.25 to 2.60, Cu93 2.88", "C140": "H141 1.10, H142 1.10, H143 1.10, Cu106 2.20, Cu105 2.21, Cu107 2.22"}, "bader_charges_e": {"Cu107": 0.12, "Hf109": 2.05, "C140": -0.41, "sum over the atoms from the gas": 0.08}, "work_function_eV": 3.64, "dipole_e_Å": 1.07, "other_bonds_since_the_reactants": "Cu93–Hf109, Cu105–C140 and Cu106–C140 formed"}]}, {"sort": "scission of its Hf–MeCp bond", "equation": "Hf(MeCp)₂Me₂ → Hf(MeCp)Me₂* + MeCp*", "reacting_bonds": {"where_the_path's_search_began": "over one Cu atom", "bonds_to_break": ["Hf109–C123", "Hf109–C124", "Hf109–C126", "Hf109–C127", "Hf109–C128"], "pairs_that_the_search_drew_together": ["Hf109–Cu89", "C127–Cu89"]}, "outcome": "One saddle was found on the path. The product has a lower form, which a learned potential found and DFT relaxed, and the way to it wasn't calculated. The reaction energy is that form's.", "doubts": ["Some of these results are doubtful; see the notes after them."], "values": [{"quantity": "barrier, from the bound molecule to the highest saddle", "eV": {"r²SCAN+rVV10": 1.27, "optB88-vdW": 1.48, "rev-vdW-DF2": 1.42, "RPBE": 2.05}, "agreement": "The slab's 3 methods with dispersion span 0.21 eV, or 17% of r²SCAN+rVV10's value."}, {"quantity": "energy of the highest saddle, from the reactants apart", "eV": {"r²SCAN+rVV10": 0.12, "optB88-vdW": 0.46, "rev-vdW-DF2": 0.59, "RPBE": 2.68}, "agreement": "The slab's 3 methods with dispersion agree on the sign, and span 0.47 eV, or 392% of r²SCAN+rVV10's value. RPBE, without dispersion, has the same sign as r²SCAN+rVV10."}, {"quantity": "reaction energy with all the products on the surface, from the reactants apart", "eV": {"r²SCAN+rVV10": -1.25, "optB88-vdW": -0.77, "rev-vdW-DF2": -0.66, "RPBE": 1.64}, "agreement": "The slab's 3 methods with dispersion agree on the sign, and span 0.59 eV, or 47% of r²SCAN+rVV10's value. RPBE, without dispersion, has the opposite sign to r²SCAN+rVV10."}], "notes": ["Where two minima follow each other on the path, the saddle between them wasn't located. They can differ in conformation or in bonding."], "states": [{"state": "the saddle", "is": "a saddle", "energy_eV": 0.12, "lengths_Å": {"Hf109–C123": 4.51, "Hf109–C124": 4.48, "Hf109–C126": 3.42, "Hf109–C127": 2.45, "Hf109–C128": 3.44, "Hf109–Cu89": 4.02, "C127–Cu89": 2.34}, "imaginary_wavenumber_per_cm": 24, "bonded_neighbours_Å": {"Cu89": "C127 2.34, 9 Cu at 2.45 to 2.62", "Hf109": "8 C at 2.19 to 2.52, H134 2.21", "C123": "H129 1.08, C128 1.41, C124 1.43, Cu108 2.28", "C124": "C126 1.40, C123 1.43, C125 1.49", "C126": "H133 1.08, C124 1.40, C127 1.46, Cu99 2.32", "C127": "H134 1.15, C128 1.44, C126 1.46, Cu89 2.34, Hf109 2.45", "C128": "H135 1.08, C123 1.41, C127 1.44"}, "bader_charges_e": {"Cu89": 0.09, "Hf109": 2.18, "C123": -0.13, "C124": -0.04, "C126": -0.13, "C127": -0.36, "C128": -0.12, "sum over the atoms from the gas": -0.01}, "work_function_eV": 3.83, "dipole_e_Å": 0.92, "other_bonds_since_the_reactants": "Cu99–C126, Cu108–C123 and Hf109–H134 formed"}, {"state": "the settled product", "bonded_neighbours_Å": {"Cu89": "C128 2.14, 9 Cu at 2.50 to 2.65", "Hf109": "C140 2.21, C136 2.22, C115 2.49, C114 2.49, C113 2.51, C110 2.52, C111 2.54, Cu96 2.68, Cu97 3.06, Cu101 3.28", "C123": "H129 1.08, C124 1.42, C128 1.44, Cu107 2.33", "C124": "C123 1.42, C126 1.44, C125 1.50", "C126": "H133 1.08, C127 1.43, C124 1.44, Cu108 2.17", "C127": "H134 1.09, C128 1.43, C126 1.43", "C128": "H135 1.08, C127 1.43, C123 1.44, Cu89 2.14"}, "bader_charges_e": {"Cu89": 0.12, "Hf109": 2.1, "C123": -0.13, "C124": -0.08, "C126": -0.15, "C127": -0.12, "C128": -0.14}, "work_function_eV": 3.97, "dipole_e_Å": 0.81}], "notes_on_the_results": {"doubts": ["At the saddle none of the step's own bonds is clearly forming or breaking: each is either well beyond a bond's length or little changed by the unstable mode, in which H141 moves most. So it's either a very loose saddle or that of another motion on the way, such as a group's turning. Values that rest on it are this path's, and a better path may lie lower."]}}], "rates": {"about": "Rates are by transition-state theory, from each named method's energies on r²SCAN+rVV10's structures, with a value for each temperature. The spread is the range of the methods' logarithms. rev-vdW-DF2 and optB88-vdW are close kin, so their agreement shows little. Gases are ideal, with their translation, rigid rotation, symmetry number and spin. Calculated vibrations are r²SCAN+rVV10's harmonic ones, of the whole molecule and of the surface's light atoms that it engages. A small imaginary one counts as real, and any under 50 cm⁻¹ is raised to that. Estimated vibrations come from a rule of ours, which turns a gas's rigid motions into soft vibrations and is fitted to calculated ones, so their prefactors are only typical ones. On 919 calculated states, most of them outside that fit, it misses the free energy's thermal part by 12% on average (about 13-fold in a rate at 280 °C), and by far more with bulky ligands, so it's shifted to match a like calculated state where there is one. Every site is taken to cover 0.2 nm², to match the calculated one, to ignore its neighbours and to trap each molecule that strikes it while it's empty. Desorption follows from that by detailed balance. “At once” marks a constant over kT/h, about 10¹³ s⁻¹, where this theory fails and no spread is given. A reaction's rate is how fast an unreacted site is converted for good, if that were its only reaction. A product can fall back until its by-product leaves, or until a further step uses it up, which is assumed to take a second. Only the time that a site spends unreacted is counted, so a rate can exceed that step's. An H atom that splits off an arriving molecule on a metal is assumed not to return. The rate includes the wait for a molecule, so it can't exceed the collisions, and methods that all reach that limit may still differ on the barrier. Tunnelling, other conformers and a weakly bound molecule's free gliding are left out, so the spread isn't the whole error. These are single steps on an ideal face, and not rates of growth.", "celsius": [150, 250, 350, 450], "gas_pressure_Pa": 10, "log10_collisions_with_a_site_per_second": [4.1, 4.1, 4.0, 4.0], "the_whole_molecule": {"vibrations": "calculated", "entropy_of_adsorption_J_per_mol_K_at_250_C_and_1_bar": -175, "desorption": {"log10_prefactor_per_second_at_250_C": 17.0, "arrhenius_activation_energy_eV_at_250_C": {"r²SCAN+rVV10": 1.09, "rev-vdW-DF2": 0.79, "optB88-vdW": 0.97}, "log10_rate_constant_per_second": {"r²SCAN+rVV10": [4.0, 6.5, 8.2, 9.3], "rev-vdW-DF2": [7.6, 9.4, 10.6, 11.5], "optB88-vdW": [5.4, 7.7, 9.1, 10.2], "spread": [3.6, 2.9, 2.4, 2.2]}}, "log10_share_of_sites_taken_if_it_did_not_react": {"r²SCAN+rVV10": [-0.2, -2.4, -4.1, -5.3], "rev-vdW-DF2": [-3.5, -5.4, -6.6, -7.5], "optB88-vdW": [-1.3, -3.6, -5.1, -6.2], "spread": [3.3, 3.0, 2.5, 2.2]}}, "reactions": [{"equation": "Hf(MeCp)₂Me₂ → C₁₄H₁₉Hf* + H*, by C–H scission", "note": "By r²SCAN+rVV10 at 150 °C its H could return within a second, so its rate holds only if that H is carried off.", "vibrations": "calculated", "over_its_transition_state_from_the_bound_molecule": {"log10_prefactor_per_second_at_250_C": 12.7, "arrhenius_activation_energy_eV_at_250_C": {"r²SCAN+rVV10": 1.12, "rev-vdW-DF2": 1.24, "optB88-vdW": 1.38}, "log10_rate_constant_per_second": {"r²SCAN+rVV10": [-0.6, 1.9, 3.7, 4.9], "rev-vdW-DF2": [-2.0, 0.8, 2.7, 4.1], "optB88-vdW": [-3.6, -0.5, 1.6, 3.2], "spread": [3.0, 2.4, 2.1, 1.7]}}, "log10_reverse_rate_constant_per_second": {"r²SCAN+rVV10": [0.9, 3.3, 4.9, 6.2], "rev-vdW-DF2": [2.9, 5.0, 6.4, 7.4], "optB88-vdW": [2.6, 4.7, 6.2, 7.2], "spread": [2.0, 1.7, 1.5, 1.2]}, "log10_chance_that_a_colliding_molecule_reacts_before_it_leaves": {"r²SCAN+rVV10": [-4.6, -4.6, -4.5, -4.4], "rev-vdW-DF2": [-9.7, -8.7, -7.9, -7.4], "optB88-vdW": [-9.1, -8.2, -7.5, -7.0], "spread": [5.1, 4.1, 3.4, 3.0]}, "log10_rate_per_site_per_second_if_it_were_the_only_reaction": {"r²SCAN+rVV10": [-0.9, -0.5, -0.5, -0.4], "rev-vdW-DF2": [-5.5, -4.6, -3.9, -3.4], "optB88-vdW": [-5.0, -4.1, -3.5, -3.0], "spread": [4.6, 4.1, 3.4, 3.0]}}, {"equation": "Hf(MeCp)₂Me₂ → Hf(MeCp)₂Me* + Me*", "note": "By r²SCAN+rVV10 at 150 °C its product mostly falls back, so its rate rests on the assumed further step, and would be higher if that is quicker, as when its parts move apart on the metal or one of them desorbs.", "vibrations": "calculated", "over_its_transition_state_from_the_bound_molecule": {"log10_prefactor_per_second_at_250_C": 10.8, "log10_rate_constant_per_second": {"r²SCAN+rVV10": [2.8, 4.4, 5.4, 6.1], "rev-vdW-DF2": [1.1, 3.0, 4.2, 5.1], "optB88-vdW": [-0.2, 1.9, 3.4, 4.4], "spread": [3.0, 2.5, 2.0, 1.7]}}, "log10_rate_per_site_per_second_if_it_were_the_only_reaction": {"r²SCAN+rVV10": [-1.2, -3.3, -5.0, -6.3], "rev-vdW-DF2": [-6.8, -8.2, -9.1, -9.8], "optB88-vdW": [-5.8, -7.4, -8.4, -9.2], "spread": [5.6, 4.9, 4.1, 3.5]}}, {"equation": "Hf(MeCp)₂Me₂ → Hf(MeCp)Me₂* + MeCp*", "note": "By r²SCAN+rVV10 at 350 °C its product mostly falls back, so its rate rests on the assumed further step, and would be higher if that is quicker, as when its parts move apart on the metal or one of them desorbs.", "vibrations": "calculated and estimated", "over_its_transition_state_from_the_bound_molecule": {"log10_prefactor_per_second_at_250_C": 10.8, "log10_rate_constant_per_second": {"r²SCAN+rVV10": [-4.3, -1.4, 0.6, 2.0], "rev-vdW-DF2": [-6.1, -2.9, -0.7, 0.9], "optB88-vdW": [-6.8, -3.4, -1.1, 0.5], "spread": [2.5, 2.0, 1.7, 1.5]}}, "log10_rate_per_site_per_second_if_it_were_the_only_reaction": {"r²SCAN+rVV10": [-4.5, -3.8, -4.2, -5.5], "rev-vdW-DF2": [-9.6, -8.4, -8.9, -9.6], "optB88-vdW": [-8.1, -7.2, -8.0, -8.8], "spread": [5.1, 4.6, 4.7, 4.1]}}]}, "run_times": ["placing of the adsorbate's starts, by geometry alone: 9 s on 4 vCPUs (Intel Xeon).", "relaxations with a learned potential, and not DFT, 2 runs (143 atoms): 1 to 39 s each on one shared H100.", "anneals by molecular dynamics, and relaxations with a learned potential, and not DFT, 5 runs (143 atoms): 30 to 83 s each on one shared H100.", "search for poses with the learned potential PET-MAD-S 1.6.0 and D3 (143 atoms): 3,508 s on 16 vCPUs (AMD EPYC).", "r²SCAN+rVV10 relaxation, with the learned potential PET-MAD choosing the steps, 12 runs (108 to 143 atoms): 86 to 3,272 s each on 32 vCPUs (AMD EPYC, Intel Xeon).", "r²SCAN+rVV10 single point, with a search for lower electronic states, 19 runs (108 to 143 atoms): 820 to 2,975 s each on 32 vCPUs (AMD EPYC, Intel Xeon).", "r²SCAN+rVV10 relaxation of a molecule in the DFT code, with the learned potential PET-MAD choosing the steps (35 atoms): 35 s on 16 vCPUs (AMD EPYC).", "r²SCAN+rVV10 single point of a molecule in the DFT code, with a search for lower electronic states (35 atoms): 55 s on 16 vCPUs (AMD EPYC).", "search for the step's paths with the learned potential PET-MAD and D3(BJ), 3 runs (143 atoms): 2,711 to 9,196 s each on 16 vCPUs (AMD EPYC).", "r²SCAN+rVV10 search for saddles and their ends in the DFT code, with the learned potential PET-MAD choosing the steps, 5 runs (143 atoms): 5,343 to 38,597 s each on 32 vCPUs (AMD EPYC, Intel Xeon).", "rev-vdW-DF2 single point, with a search for lower electronic states, 6 runs (108 to 143 atoms): 496 to 846 s each on 32 vCPUs (AMD EPYC, Intel Xeon).", "optB88-vdW single point, with a search for lower electronic states, 6 runs (108 to 143 atoms): 273 to 2,529 s each on 32 vCPUs (AMD EPYC, Intel Xeon).", "RPBE single point, with a search for lower electronic states, 6 runs (108 to 143 atoms): 449 to 794 s each on 32 vCPUs (AMD EPYC, Intel Xeon).", "rev-vdW-DF2 single point of a molecule in the DFT code, with a search for lower electronic states (35 atoms): 36 s on 16 vCPUs (AMD EPYC).", "optB88-vdW single point of a molecule in the DFT code, with a search for lower electronic states (35 atoms): 30 s on 16 vCPUs (AMD EPYC).", "RPBE single point of a molecule in the DFT code, with a search for lower electronic states (35 atoms): 23 s on 16 vCPUs (AMD EPYC).", "rev-vdW-DF2 single points on 2 structures in the DFT code, with a search for lower electronic states (143 atoms): 3,777 s on 32 vCPUs (Intel Xeon).", "optB88-vdW single points on 2 structures in the DFT code, with a search for lower electronic states (143 atoms): 1,061 s on 32 vCPUs (AMD EPYC).", "RPBE single points on 2 structures in the DFT code, with a search for lower electronic states (143 atoms): 965 s on 32 vCPUs (AMD EPYC).", "rev-vdW-DF2 single points on 4 structures in the DFT code, with a search for lower electronic states (143 atoms): 2,279 s on 32 vCPUs (AMD EPYC).", "optB88-vdW single points on 4 structures in the DFT code, with a search for lower electronic states (143 atoms): 2,119 s on 32 vCPUs (AMD EPYC).", "RPBE single points on 4 structures in the DFT code, with a search for lower electronic states (143 atoms): 2,140 s on 32 vCPUs (AMD EPYC).", "rev-vdW-DF2 single points on 3 structures in the DFT code, with a search for lower electronic states, 2 runs (143 atoms): 1,524 to 2,016 s each on 32 vCPUs (AMD EPYC, Intel Xeon).", "optB88-vdW single points on 3 structures in the DFT code, with a search for lower electronic states, 2 runs (143 atoms): 1,692 to 2,074 s each on 32 vCPUs (AMD EPYC, Intel Xeon).", "RPBE single points on 3 structures in the DFT code, with a search for lower electronic states, 2 runs (143 atoms): 2,093 to 5,496 s each on 32 vCPUs (Intel Xeon).", "r²SCAN+rVV10 force constants by finite differences in the DFT code, 18 runs (143 atoms): 3,183 to 13,832 s each on 32 vCPUs (AMD EPYC, Intel Xeon).", "r²SCAN+rVV10 force constants by finite differences in the DFT code (35 atoms): 1,501 s on 16 vCPUs (AMD EPYC)."]}